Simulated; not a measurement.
{"formula": "AgPuF6", "space_group": "R-3", "property": "pair of antisites", "of": {"defect": "Ag and Pu on each other's sites", "charge": 0}, "method": {"name": "r²SCAN supercell, relaxed in a fixed cell", "program": "dft", "known_error": "It wasn't checked against measurement; in our tests larger cells changed it by up to 0.52 eV, and may change it by more where the two atoms aren't neighbours or leave their sites."}, "notes": ["Only the neutral defect was calculated, though in a crystal with a gap a charged one may cost less.", "The values leave out spin–orbit coupling.", "The remaining notes are on the crystal's structure and ground state.", "A partly filled 5f shell has several states in r²SCAN, and a calculation can end in one that is up to 0.1 eV per atom above the lowest, with another gap and another ranking of the magnetic orders.", "r²SCAN puts the filled 5f levels of plutonium too high and the empty ones too low, so the real gap may be much wider than r²SCAN's, as it was by 1.5 to 2 eV in our tests of three dioxides.", "r²SCAN can choose the wrong magnetic order, or give one to a crystal that really has none."], "caution": "The crystal's structure or ground state is in some doubt; see the notes after the results.", "structure": {"cell": {"a": 5.597, "c": 16.298}, "sites": [["Ag", "3a", 0, 0, 0], ["Pu", "3b", 0, 0, 0.5], ["F", "18f", 0.0146, 0.3874, 0.2416]], "relaxed_in": "r²SCAN", "starting_structure": "a calculated one from the Alexandria database"}, "values": {"energy_to_exchange_two_nearby_atoms_eV": null}, "ground_state": {"method": "r²SCAN", "program": "dft", "energy_above_hull_meV_per_atom": 57, "magnetic_order": "ferromagnetic", "kind_of_order_is_decided_in_this_method": false}, "notes_on_the_results": {"notes": ["Its energy isn't settled. It changes the moments of atoms over 5.2 Å away by up to 5.5 μB, so the supercell has left the crystal's magnetic state. In a supercell of 64 atoms that repeats every 11.2 Å, the calculation gave 3.48 eV for the exchange of Ag–Pu (4.22 Å). The cell's net moment changed by −12.00 μB. A lone swap's energy in this crystal may be very different, so nothing here counts as a value. A learned potential (PET-OMat) gave DFT its first guess.", "The remaining notes are on the crystal's structure and ground state.", "Started from a learned potential's guess instead, DFT relaxes the crystal into another form, with space group Fm-3m and 21.47 Å³ per atom, which is 3 meV per atom lower.", "Another structure of this formula, one built by analogy with a form of AgUF₆, in space group P4_2/mcm, lies 9 meV per atom below the crystal.", "The ground state's moments on plutonium are the spins alone, without the orbital moments that spin–orbit coupling brings. The real moments on plutonium, and their order, may be quite different, or they may vanish.", "The magnetic order is undecided, since the lowest states are too close to rank with confidence.", "The gap depends on the order: in r²SCAN and on the same k-points, another state, with opposed spins and no net moment, has a gap that is 0.07 eV wider."]}, "run_times": {"this_property": ["The learned potential PET-OMat, relaxations of a supercell with an antisite pair (64 atoms, 1 defect position): 46 s on 16 vCPUs (Intel Xeon).", "r²SCAN relaxation in a fixed cell, with its SCF unconverged (64 atoms, 2×2×2 k-mesh, spin-polarised): 25 min on 16 vCPUs (Intel Xeon).", "r²SCAN relaxation in a fixed cell (64 atoms, 2×2×2 k-mesh, spin-polarised, 10 steps): 2.2 h on 32 vCPUs (Intel Xeon).", "r²SCAN relaxation in a fixed cell (64 atoms, 2×2×2 k-mesh, spin-polarised, 6 steps): 15 min on 16 vCPUs (AMD EPYC).", "r²SCAN single point, with its SCF unconverged, 5 runs (64 atoms, spin-polarised): from 12 min (2×2×2 k-mesh) to 2.5 h (50 k-points) on 16 vCPUs (Intel Xeon), summing to 3.4 h.", "r²SCAN single point, 5 runs (64 atoms, spin-polarised): from 32 min (2×2×2 k-mesh) to 2.5 h (50 k-points) on 32 vCPUs (Intel Xeon), summing to 7.8 h.", "r²SCAN single point (8 atoms, 4×4×4 k-mesh, spin-polarised): 65 s on 4 vCPUs (Intel Xeon).", "Together these used 387 vCPU-hours.", "Its runs, timed or not, include those on the perfect crystal."]}}